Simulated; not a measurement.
{"material": "amorphous Pr₀.₇Al₀.₃O₁.₅ on 4H-SiC", "family": "amorphous insulators on GaN and silicon carbide", "design": {"channel": "4H-SiC", "host": "Pr", "guest": "Al", "share": 0.3, "nitrogen": 0}, "what": "one periodic stack of amorphous Pr₀.₇Al₀.₃O₁.₅ and 4H-SiC(0001), with two interfaces", "formula": "Al12Pr28C120H24O72Si120", "method": "Quenched from the melt with the learned potential PET-MAD, and partly relaxed in r²SCAN (our DFT code) with the channel's inner planes held. The barriers use this stack's line-up, HSE06 edges for the channel, and dielectric-dependent PBE0 edges for the vibrating glass. The channel is two mirrored halves, whose backs are capped with hydrogen and face each other across a gap.", "check_against_measurements": {"summary": "Barriers for holes were compared with 18 photoemission values from three groups, mostly of simple oxides on GaN. A change of insulator within one group's values was 0.63 eV off, against 1.03 eV for predicting no change, but among the metal oxides alone it was hardly better than predicting no change. Barriers for electrons failed the same check (1.6 eV off, no better than no change), and oxynitrides, the interface's own dipole and the other properties are unchecked.", "properties": {"barrier for holes": {"bar": "missed, with an error in a change of 0.63 eV, where 0.5 was allowed and predicting no change gives 1.03", "least_change_taken_as_resolved": "0.65 eV"}}, "failed": {"barrier for electrons": "an error in a change of 1.63 eV, against a bar of 0.50 and 1.60 for predicting no change"}}, "known_limit": "Against 12 measured cases on GaN and SiC, ten of this method's conduction edges were within about 0.8 eV, as often high as low. MgO's was about 3 eV too low, and that of an oxide of Al and Ti 1.5 eV too high. So a change in the barrier for electrons between insulators was no better than predicting none. Where our DFT code holds a lanthanide's 4f shell in the core, it uses pslibrary's PAW files with an added f projector. That projector was set by agreement with VASP, so a repeat in VASP isn't wholly independent.", "caveats": ["The learned potential treated Pr as La. DFT has Pr with its 4f shell in the core, so the edges leave out any 4f levels.", "By our own rule, a cell is partly crystallised if its cations' strongest Bragg peak is over half a perfect crystal's. Glassy ones have 0.15 to 0.4 of it, and some lie between.", "The hybrid's gaps of these glasses can miss those of real films by about 2 eV either way. Silica's is 9.9 eV against a measured 8.9 (Afanas'ev and Stesmans, 2000), and MgO's barriers on GaN are 2.3 eV for holes and 0.1 for electrons, against a measured 1.2 and 2.8 (Supardan and colleagues, 2019)."], "quench_ps": 13.8, "partly_crystallised": false, "strongest_bragg_peak_of_the_cations": 0.272, "barriers_ev": {"electrons": 1.007, "holes": 1.201}, "r2scan_gap_at_one_k_point_ev": 1.768, "largest_force_left_ev_angstrom": 0.111, "structure_from_learned_potential": {"lattice_angstrom": [[9.228, 5.328, 0.0], [-9.228, 5.328, 0.0], [0.0, 0.0, 47.627]], "sites_fractional": [["Si", 0.9988, 0.5019, 0.575], ["Si", 0.1644, 0.8325, 0.5734], ["Si", 0.0009, 0.9978, 0.5769], ["Si", 0.1649, 0.3326, 0.5758], ["Si", 0.3328, 0.6666, 0.576], ["Si", 0.3335, 0.1693, 0.5747], ["Si", 0.5004, 0.5009, 0.5745], ["Si", 0.6661, 0.8333, 0.576], ["Si", 0.5004, 0.0006, 0.5731], ["Si", 0.6669, 0.3364, 0.5737], ["Si", 0.8313, 0.6661, 0.5745], ["Si", 0.8367, 0.172, 0.5755], ["C", 0.1671, 0.6673, 0.5625], ["C", 0.3327, 0.0, 0.5616], ["C", 0.1652, 0.1662, 0.5628], ["C", 0.3318, 0.4996, 0.5624], ["C", 0.4996, 0.8335, 0.5621], ["C", 0.4997, 0.3345, 0.5617], ["C", 0.6667, 0.6683, 0.5616], ["C", 0.8346, 0.0024, 0.5641], ["C", 0.6683, 0.1677, 0.5619], ["C", 0.8331, 0.5013, 0.5615], ["C", 0.9989, 0.8329, 0.5615], ["C", 0.0001, 0.3352, 0.5619], ["Si", 0.1669, 0.6665, 0.5224], ["Si", 0.3329, 0.9998, 0.522], ["Si", 0.1661, 0.1665, 0.5228], ["Si", 0.3328, 0.4999, 0.5227], ["Si", 0.4998, 0.8329, 0.5224], ["Si", 0.4998, 0.3338, 0.5221], ["Si", 0.6667, 0.6671, 0.5223], ["Si", 0.8337, 0.0005, 0.5232], ["Si", 0.6674, 0.1668, 0.5221], ["Si", 0.8333, 0.5003, 0.5221], ["Si", 0.9996, 0.8334, 0.5222], ["Si", 0.9999, 0.3334, 0.5224], ["C", 0.1667, 0.5, 0.5094], ["C", 0.3333, 0.8333, 0.5094], ["C", 0.1667, 1.0, 0.5094], ["C", 0.3333, 0.3333, 0.5094], ["C", 0.5, 0.6667, 0.5094], ["C", 0.5, 0.1667, 0.5094], ["C", 0.6667, 0.5, 0.5094], ["C", 0.8333, 0.8333, 0.5094], ["C", 0.6667, 1.0, 0.5094], ["C", 0.8333, 0.3333, 0.5094], ["C", 0.0, 0.6667, 0.5094], ["C", 0.0, 0.1667, 0.5094], ["Si", 0.1667, 0.5, 0.4697], ["Si", 0.3333, 0.8333, 0.4697], ["Si", 0.1667, 1.0, 0.4697], ["Si", 0.3333, 0.3333, 0.4697], ["Si", 0.5, 0.6667, 0.4697], ["Si", 0.5, 0.1667, 0.4697], ["Si", 0.6667, 0.5, 0.4697], ["Si", 0.8333, 0.8333, 0.4697], ["Si", 0.6667, 1.0, 0.4697], ["Si", 0.8333, 0.3333, 0.4697], ["Si", 0.0, 0.6667, 0.4697], ["Si", 0.0, 0.1667, 0.4697], ["C", 0.1667, 0.6667, 0.4564], ["C", 0.3333, 0.0, 0.4564], ["C", 0.1667, 0.1667, 0.4564], ["C", 0.3333, 0.5, 0.4564], ["C", 0.5, 0.8333, 0.4564], ["C", 0.5, 0.3333, 0.4564], ["C", 0.6667, 0.6667, 0.4564], ["C", 0.8333, 0.0, 0.4564], ["C", 0.6667, 0.1667, 0.4564], ["C", 0.8333, 0.5, 0.4564], ["C", 0.0, 0.8333, 0.4564], ["C", 0.0, 0.3333, 0.4564], ["Si", 0.1667, 0.6667, 0.4168], ["Si", 0.3333, 0.0, 0.4168], ["Si", 0.1667, 0.1667, 0.4168], ["Si", 0.3333, 0.5, 0.4168], ["Si", 0.5, 0.8333, 0.4168], ["Si", 0.5, 0.3333, 0.4168], ["Si", 0.6667, 0.6667, 0.4168], ["Si", 0.8333, 0.0, 0.4168], ["Si", 0.6667, 0.1667, 0.4168], ["Si", 0.8333, 0.5, 0.4168], ["Si", 0.0, 0.8333, 0.4168], ["Si", 0.0, 0.3333, 0.4168], ["C", 1.0, 0.5, 0.4037], ["C", 0.1667, 0.8333, 0.4037], ["C", 0.0, 0.0, 0.4037], ["C", 0.1667, 0.3333, 0.4037], ["C", 0.3333, 0.6667, 0.4037], ["C", 0.3333, 0.1667, 0.4037], ["C", 0.5, 0.5, 0.4037], ["C", 0.6667, 0.8333, 0.4037], ["C", 0.5, 1.0, 0.4037], ["C", 0.6667, 0.3333, 0.4037], ["C", 0.8333, 0.6667, 0.4037], ["C", 0.8333, 0.1667, 0.4037], ["Si", 1.0, 0.5, 0.3639], ["Si", 0.1667, 0.8333, 0.3639], ["Si", 0.0, 0.0, 0.3639], ["Si", 0.1667, 0.3333, 0.3639], ["Si", 0.3333, 0.6667, 0.3639], ["Si", 0.3333, 0.1667, 0.3639], ["Si", 0.5, 0.5, 0.3639], ["Si", 0.6667, 0.8333, 0.3639], ["Si", 0.5, 1.0, 0.3639], ["Si", 0.6667, 0.3333, 0.3639], ["Si", 0.8333, 0.6667, 0.3639], ["Si", 0.8333, 0.1667, 0.3639], ["C", 0.1667, 0.6667, 0.3507], ["C", 0.3333, 0.0, 0.3507], ["C", 0.1667, 0.1667, 0.3507], ["C", 0.3333, 0.5, 0.3507], ["C", 0.5, 0.8333, 0.3507], ["C", 0.5, 0.3333, 0.3507], ["C", 0.6667, 0.6667, 0.3507], ["C", 0.8333, 0.0, 0.3507], ["C", 0.6667, 0.1667, 0.3507], ["C", 0.8333, 0.5, 0.3507], ["C", 0.0, 0.8333, 0.3507], ["C", 0.0, 0.3333, 0.3507], ["H", 0.1667, 0.6667, 0.3282], ["H", 0.3333, 0.0, 0.3282], ["H", 0.1667, 0.1667, 0.3282], ["H", 0.3333, 0.5, 0.3282], ["H", 0.5, 0.8333, 0.3282], ["H", 0.5, 0.3333, 0.3282], ["H", 0.6667, 0.6667, 0.3282], ["H", 0.8333, 0.0, 0.3282], ["H", 0.6667, 0.1667, 0.3282], ["H", 0.8333, 0.5, 0.3282], ["H", 0.0, 0.8333, 0.3282], ["H", 0.0, 0.3333, 0.3282], ["Si", 0.0053, 0.5089, 0.9999], ["Si", 0.1743, 0.8396, 0.0003], ["Si", 0.9992, 0.9967, 0.999], ["Si", 0.1676, 0.3437, 0.0001], ["Si", 0.336, 0.6695, 0.0049], ["Si", 0.3334, 0.1704, 0.9986], ["Si", 0.4969, 0.5003, 0.9996], ["Si", 0.6655, 0.8271, 0.9999], ["Si", 0.5051, 0.9992, 0.9988], ["Si", 0.6705, 0.3341, 0.9974], ["Si", 0.8319, 0.664, 0.9993], ["Si", 0.8357, 0.1645, 0.9993], ["C", 0.169, 0.6712, 0.0144], ["C", 0.3397, 0.0058, 0.0127], ["C", 0.1652, 0.17, 0.0119], ["C", 0.3344, 0.5011, 0.0147], ["C", 0.5042, 0.8358, 0.0141], ["C", 0.5023, 0.3348, 0.0117], ["C", 0.6662, 0.6634, 0.0134], ["C", 0.8333, 0.9972, 0.0127], ["C", 0.6695, 0.1673, 0.0121], ["C", 0.8347, 0.5002, 0.0127], ["C", 0.0015, 0.8323, 0.0126], ["C", 0.9989, 0.3368, 0.0128], ["Si", 0.1669, 0.6674, 0.0536], ["Si", 0.3349, 0.0016, 0.0525], ["Si", 0.1663, 0.1672, 0.0522], ["Si", 0.3336, 0.5, 0.0537], ["Si", 0.5008, 0.834, 0.0534], ["Si", 0.5007, 0.3335, 0.052], ["Si", 0.6667, 0.6659, 0.0528], ["Si", 0.8334, 0.9995, 0.0525], ["Si", 0.667, 0.167, 0.0522], ["Si", 0.8332, 0.4997, 0.0524], ["Si", 0.0, 0.8331, 0.0525], ["Si", 0.9993, 0.3337, 0.0526], ["C", 0.1667, 0.5, 0.066], ["C", 0.3333, 0.8333, 0.066], ["C", 0.1667, 1.0, 0.066], ["C", 0.3333, 0.3333, 0.066], ["C", 0.5, 0.6667, 0.066], ["C", 0.5, 0.1667, 0.066], ["C", 0.6667, 0.5, 0.066], ["C", 0.8333, 0.8333, 0.066], ["C", 0.6667, 1.0, 0.066], ["C", 0.8333, 0.3333, 0.066], ["C", 0.0, 0.6667, 0.066], ["C", 0.0, 0.1667, 0.066], ["Si", 0.1667, 0.5, 0.1057], ["Si", 0.3333, 0.8333, 0.1057], ["Si", 0.1667, 1.0, 0.1057], ["Si", 0.3333, 0.3333, 0.1057], ["Si", 0.5, 0.6667, 0.1057], ["Si", 0.5, 0.1667, 0.1057], ["Si", 0.6667, 0.5, 0.1057], ["Si", 0.8333, 0.8333, 0.1057], ["Si", 0.6667, 1.0, 0.1057], ["Si", 0.8333, 0.3333, 0.1057], ["Si", 0.0, 0.6667, 0.1057], ["Si", 0.0, 0.1667, 0.1057], ["C", 0.1667, 0.6667, 0.119], ["C", 0.3333, 0.0, 0.119], ["C", 0.1667, 0.1667, 0.119], ["C", 0.3333, 0.5, 0.119], ["C", 0.5, 0.8333, 0.119], ["C", 0.5, 0.3333, 0.119], ["C", 0.6667, 0.6667, 0.119], ["C", 0.8333, 0.0, 0.119], ["C", 0.6667, 0.1667, 0.119], ["C", 0.8333, 0.5, 0.119], ["C", 0.0, 0.8333, 0.119], ["C", 0.0, 0.3333, 0.119], ["Si", 0.1667, 0.6667, 0.1586], ["Si", 0.3333, 0.0, 0.1586], ["Si", 0.1667, 0.1667, 0.1586], ["Si", 0.3333, 0.5, 0.1586], ["Si", 0.5, 0.8333, 0.1586], ["Si", 0.5, 0.3333, 0.1586], ["Si", 0.6667, 0.6667, 0.1586], ["Si", 0.8333, 0.0, 0.1586], ["Si", 0.6667, 0.1667, 0.1586], ["Si", 0.8333, 0.5, 0.1586], ["Si", 0.0, 0.8333, 0.1586], ["Si", 0.0, 0.3333, 0.1586], ["C", 1.0, 0.5, 0.1717], ["C", 0.1667, 0.8333, 0.1717], ["C", 0.0, 0.0, 0.1717], ["C", 0.1667, 0.3333, 0.1717], ["C", 0.3333, 0.6667, 0.1717], ["C", 0.3333, 0.1667, 0.1717], ["C", 0.5, 0.5, 0.1717], ["C", 0.6667, 0.8333, 0.1717], ["C", 0.5, 1.0, 0.1717], ["C", 0.6667, 0.3333, 0.1717], ["C", 0.8333, 0.6667, 0.1717], ["C", 0.8333, 0.1667, 0.1717], ["Si", 1.0, 0.5, 0.2115], ["Si", 0.1667, 0.8333, 0.2115], ["Si", 0.0, 0.0, 0.2115], ["Si", 0.1667, 0.3333, 0.2115], ["Si", 0.3333, 0.6667, 0.2115], ["Si", 0.3333, 0.1667, 0.2115], ["Si", 0.5, 0.5, 0.2115], ["Si", 0.6667, 0.8333, 0.2115], ["Si", 0.5, 1.0, 0.2115], ["Si", 0.6667, 0.3333, 0.2115], ["Si", 0.8333, 0.6667, 0.2115], ["Si", 0.8333, 0.1667, 0.2115], ["C", 0.1667, 0.6667, 0.2247], ["C", 0.3333, 0.0, 0.2247], ["C", 0.1667, 0.1667, 0.2247], ["C", 0.3333, 0.5, 0.2247], ["C", 0.5, 0.8333, 0.2247], ["C", 0.5, 0.3333, 0.2247], ["C", 0.6667, 0.6667, 0.2247], ["C", 0.8333, 0.0, 0.2247], ["C", 0.6667, 0.1667, 0.2247], ["C", 0.8333, 0.5, 0.2247], ["C", 0.0, 0.8333, 0.2247], ["C", 0.0, 0.3333, 0.2247], ["H", 0.1667, 0.6667, 0.2472], ["H", 0.3333, 0.0, 0.2472], ["H", 0.1667, 0.1667, 0.2472], ["H", 0.3333, 0.5, 0.2472], ["H", 0.5, 0.8333, 0.2472], ["H", 0.5, 0.3333, 0.2472], ["H", 0.6667, 0.6667, 0.2472], ["H", 0.8333, 0.0, 0.2472], ["H", 0.6667, 0.1667, 0.2472], ["H", 0.8333, 0.5, 0.2472], ["H", 0.0, 0.8333, 0.2472], ["H", 0.0, 0.3333, 0.2472], ["O", 0.0269, 0.5354, 0.9656], ["O", 0.249, 0.0458, 0.7832], ["Pr", 0.3822, 0.2954, 0.8682], ["Al", 0.6639, 0.1759, 0.6235], ["O", 0.3023, 0.9146, 0.8445], ["O", 0.8131, 0.8122, 0.9143], ["Pr", 0.9377, 0.1312, 0.7321], ["Pr", 0.4966, 0.5271, 0.7444], ["Pr", 0.9623, 0.9541, 0.8751], ["Al", 0.9865, 0.8168, 0.6257], ["Al", 0.6297, 0.2495, 0.8879], ["O", 0.5581, 0.0141, 0.7974], ["Pr", 0.3561, 0.5625, 0.8126], ["O", 0.0015, 0.9458, 0.7325], ["O", 0.4655, 0.0949, 0.7076], ["O", 0.6506, 0.8062, 0.9663], ["O", 0.6837, 0.3363, 0.9632], ["O", 0.5625, 0.5428, 0.8727], ["O", 0.1921, 0.8464, 0.9665], ["O", 0.5079, 0.7064, 0.9114], ["O", 0.743, 0.5693, 0.7475], ["Pr", 0.7076, 0.9554, 0.9295], ["O", 0.2928, 0.731, 0.7916], ["O", 0.395, 0.3411, 0.8193], ["Al", 0.3284, 0.0042, 0.6217], ["Al", 0.4669, 0.8534, 0.7775], ["Al", 0.8223, 0.5731, 0.7795], ["O", 0.9972, 0.9866, 0.9645], ["O", 0.1235, 0.3821, 0.8213], ["O", 0.0805, 0.4243, 0.6597], ["O", 0.4938, 0.6117, 0.6578], ["O", 0.1663, 0.8442, 0.6093], ["O", 0.4748, 0.5019, 0.9657], ["Pr", 0.2562, 0.0764, 0.7334], ["Pr", 0.6309, 0.5726, 0.9311], ["Al", 0.4985, 0.6623, 0.6234], ["O", 0.5058, 0.5114, 0.6086], ["O", 0.3456, 0.6688, 0.6103], ["O", 0.5574, 0.7491, 0.7815], ["Pr", 0.4954, 0.2104, 0.7978], ["Pr", 0.1448, 0.1798, 0.8079], ["Al", 0.0188, 0.3641, 0.6262], ["O", 0.007, 0.6341, 0.7737], ["O", 0.6485, 0.8182, 0.6099], ["O", 0.7348, 0.3882, 0.79], ["O", 0.9266, 0.1418, 0.9064], ["O", 0.4786, 0.287, 0.7509], ["O", 0.4203, 0.8645, 0.7431], ["Pr", 0.125, 0.1865, 0.9372], ["Pr", 0.3907, 0.0477, 0.9326], ["O", 0.5008, 0.0198, 0.6087], ["O", 0.1447, 0.3263, 0.6099], ["Pr", 0.911, 0.3227, 0.7972], ["O", 0.346, 0.5561, 0.7071], ["O", 0.81, 0.3842, 0.8903], ["O", 0.845, 0.1587, 0.9648], ["O", 0.9993, 0.9732, 0.6107], ["Pr", 0.8855, 0.7256, 0.71], ["Pr", 0.1825, 0.7054, 0.6671], ["O", 0.5947, 0.0766, 0.8981], ["Pr", 0.9927, 0.3132, 0.867], ["O", 0.1395, 0.2, 0.8606], ["O", 0.1647, 0.0282, 0.91], ["O", 0.468, 0.8405, 0.6857], ["Pr", 0.7075, 0.3202, 0.7278], ["Pr", 0.7942, 0.5465, 0.8513], ["Al", 0.5481, 0.7003, 0.8751], ["O", 0.9425, 0.3554, 0.7459], ["O", 0.6301, 0.2015, 0.6571], ["O", 0.6974, 0.8466, 0.8567], ["Pr", 0.1304, 0.8204, 0.8072], ["Pr", 0.5563, 0.9874, 0.8483], ["O", 0.8358, 0.198, 0.6116], ["O", 0.2846, 0.4676, 0.7681], ["O", 0.5135, 0.9845, 0.9647], ["O", 0.1241, 0.4798, 0.9069], ["Pr", 0.1732, 0.5948, 0.7457], ["O", 0.3367, 0.1588, 0.6086], ["O", 0.3225, 0.1712, 0.9644], ["O", 0.9301, 0.111, 0.7809], ["O", 0.5747, 0.2448, 0.8522], ["O", 0.8152, 0.1471, 0.8356], ["O", 0.1719, 0.3756, 0.9663], ["O", 0.6489, 0.7102, 0.7087], ["O", 0.1837, 0.2291, 0.7127], ["Pr", 0.2904, 0.6314, 0.9409], ["O", 0.7062, 0.0863, 0.7209], ["O", 0.6682, 0.3296, 0.608], ["O", 0.0009, 0.4995, 0.6091], ["O", 0.1133, 0.7068, 0.709], ["Al", 0.4604, 0.1419, 0.6729], ["O", 0.8244, 0.6558, 0.965], ["Pr", 0.0167, 0.7943, 0.9331], ["Pr", 0.6621, 0.4711, 0.6499], ["Al", 0.5032, 0.699, 0.6902], ["O", 0.4069, 0.7049, 0.8559], ["O", 0.2535, 0.7971, 0.9157], ["Pr", 0.8832, 0.3526, 0.9362], ["O", 0.8393, 0.668, 0.6088], ["O", 0.9893, 0.5304, 0.8392], ["O", 0.9859, 0.7585, 0.6593], ["O", 0.5132, 0.2885, 0.9074], ["O", 0.9756, 0.733, 0.8778], ["O", 0.3213, 0.9835, 0.657], ["O", 0.7584, 0.4752, 0.6915], ["Al", 0.5226, 0.9641, 0.714], ["Pr", 0.7791, 0.8902, 0.8067], ["O", 0.8087, 0.6732, 0.8074], ["Pr", 0.2624, 0.3644, 0.6739], ["Pr", 0.1836, 0.7032, 0.8722], ["O", 0.0047, 0.9492, 0.8253], ["O", 0.4415, 0.2959, 0.6698]]}, "structure_after_r2scan": {"lattice_angstrom": [[9.228, 5.328, 0.0], [-9.228, 5.328, 0.0], [0.0, 0.0, 47.627]], "sites_fractional": [["Si", 0.9985, 0.5015, 0.5752], ["Si", 0.1631, 0.8309, 0.5735], ["Si", 1.0, 0.9967, 0.5775], ["Si", 0.1643, 0.3319, 0.5762], ["Si", 0.3326, 0.6656, 0.5764], ["Si", 0.3329, 0.1682, 0.5752], ["Si", 0.4996, 0.5001, 0.5748], ["Si", 0.6651, 0.832, 0.5766], ["Si", 0.5001, 0.9996, 0.5734], ["Si", 0.6663, 0.3357, 0.5743], ["Si", 0.8304, 0.6648, 0.5752], ["Si", 0.8358, 0.1712, 0.576], ["C", 0.1669, 0.6665, 0.5625], ["C", 0.3321, 0.9991, 0.5618], ["C", 0.1648, 0.1654, 0.5632], ["C", 0.3313, 0.4987, 0.5626], ["C", 0.4992, 0.8329, 0.5623], ["C", 0.4993, 0.3337, 0.562], ["C", 0.6663, 0.6674, 0.5619], ["C", 0.8338, 0.0015, 0.5646], ["C", 0.6677, 0.1673, 0.5622], ["C", 0.8323, 0.5004, 0.5618], ["C", 0.9978, 0.8318, 0.5618], ["C", 0.9994, 0.3343, 0.5621], ["Si", 0.167, 0.6664, 0.5226], ["Si", 0.3328, 0.9996, 0.5222], ["Si", 0.166, 0.1663, 0.5231], ["Si", 0.3327, 0.4996, 0.5229], ["Si", 0.4997, 0.8327, 0.5226], ["Si", 0.4997, 0.3337, 0.5224], ["Si", 0.6667, 0.6669, 0.5226], ["Si", 0.8336, 0.0004, 0.5235], ["Si", 0.6674, 0.1668, 0.5223], ["Si", 0.8331, 0.5002, 0.5224], ["Si", 0.9993, 0.833, 0.5224], ["Si", 0.9997, 0.3331, 0.5226], ["C", 0.1667, 0.5, 0.5094], ["C", 0.3333, 0.8333, 0.5094], ["C", 0.1667, 1.0, 0.5094], ["C", 0.3333, 0.3333, 0.5094], ["C", 0.5, 0.6667, 0.5094], ["C", 0.5, 0.1667, 0.5094], ["C", 0.6667, 0.5, 0.5094], ["C", 0.8333, 0.8333, 0.5094], ["C", 0.6667, 1.0, 0.5094], ["C", 0.8333, 0.3333, 0.5094], ["C", 0.0, 0.6667, 0.5094], ["C", 0.0, 0.1667, 0.5094], ["Si", 0.1667, 0.5, 0.4697], ["Si", 0.3333, 0.8333, 0.4697], ["Si", 0.1667, 1.0, 0.4697], ["Si", 0.3333, 0.3333, 0.4697], ["Si", 0.5, 0.6667, 0.4697], ["Si", 0.5, 0.1667, 0.4697], ["Si", 0.6667, 0.5, 0.4697], ["Si", 0.8333, 0.8333, 0.4697], ["Si", 0.6667, 1.0, 0.4697], ["Si", 0.8333, 0.3333, 0.4697], ["Si", 0.0, 0.6667, 0.4697], ["Si", 0.0, 0.1667, 0.4697], ["C", 0.1667, 0.6667, 0.4564], ["C", 0.3333, 0.0, 0.4564], ["C", 0.1667, 0.1667, 0.4564], ["C", 0.3333, 0.5, 0.4564], ["C", 0.5, 0.8333, 0.4564], ["C", 0.5, 0.3333, 0.4564], ["C", 0.6667, 0.6667, 0.4564], ["C", 0.8333, 0.0, 0.4564], ["C", 0.6667, 0.1667, 0.4564], ["C", 0.8333, 0.5, 0.4564], ["C", 0.0, 0.8333, 0.4564], ["C", 0.0, 0.3333, 0.4564], ["Si", 0.1667, 0.6667, 0.4168], ["Si", 0.3333, 0.0, 0.4168], ["Si", 0.1667, 0.1667, 0.4168], ["Si", 0.3333, 0.5, 0.4168], ["Si", 0.5, 0.8333, 0.4168], ["Si", 0.5, 0.3333, 0.4168], ["Si", 0.6667, 0.6667, 0.4168], ["Si", 0.8333, 0.0, 0.4168], ["Si", 0.6667, 0.1667, 0.4168], ["Si", 0.8333, 0.5, 0.4168], ["Si", 0.0, 0.8333, 0.4168], ["Si", 0.0, 0.3333, 0.4168], ["C", 1.0, 0.5, 0.4037], ["C", 0.1667, 0.8333, 0.4037], ["C", 0.0, 0.0, 0.4037], ["C", 0.1667, 0.3333, 0.4037], ["C", 0.3333, 0.6667, 0.4037], ["C", 0.3333, 0.1667, 0.4037], ["C", 0.5, 0.5, 0.4037], ["C", 0.6667, 0.8333, 0.4037], ["C", 0.5, 1.0, 0.4037], ["C", 0.6667, 0.3333, 0.4037], ["C", 0.8333, 0.6667, 0.4037], ["C", 0.8333, 0.1667, 0.4037], ["Si", 1.0, 0.5, 0.3639], ["Si", 0.1667, 0.8333, 0.3639], ["Si", 0.0, 0.0, 0.3639], ["Si", 0.1667, 0.3333, 0.3639], ["Si", 0.3333, 0.6667, 0.3639], ["Si", 0.3333, 0.1667, 0.3639], ["Si", 0.5, 0.5, 0.3639], ["Si", 0.6667, 0.8333, 0.3639], ["Si", 0.5, 1.0, 0.3639], ["Si", 0.6667, 0.3333, 0.3639], ["Si", 0.8333, 0.6667, 0.3639], ["Si", 0.8333, 0.1667, 0.3639], ["C", 0.1667, 0.6667, 0.3507], ["C", 0.3333, 0.0, 0.3507], ["C", 0.1667, 0.1667, 0.3507], ["C", 0.3333, 0.5, 0.3507], ["C", 0.5, 0.8333, 0.3507], ["C", 0.5, 0.3333, 0.3507], ["C", 0.6667, 0.6667, 0.3507], ["C", 0.8333, 0.0, 0.3507], ["C", 0.6667, 0.1667, 0.3507], ["C", 0.8333, 0.5, 0.3507], ["C", 0.0, 0.8333, 0.3507], ["C", 0.0, 0.3333, 0.3507], ["H", 0.1667, 0.6667, 0.3282], ["H", 0.3333, 0.0, 0.3282], ["H", 0.1667, 0.1667, 0.3282], ["H", 0.3333, 0.5, 0.3282], ["H", 0.5, 0.8333, 0.3282], ["H", 0.5, 0.3333, 0.3282], ["H", 0.6667, 0.6667, 0.3282], ["H", 0.8333, 0.0, 0.3282], ["H", 0.6667, 0.1667, 0.3282], ["H", 0.8333, 0.5, 0.3282], ["H", 0.0, 0.8333, 0.3282], ["H", 0.0, 0.3333, 0.3282], ["Si", 0.0023, 0.5045, 0.9995], ["Si", 0.1723, 0.8397, 0.0002], ["Si", 0.9969, 0.9942, 0.9992], ["Si", 0.164, 0.3391, 0.9999], ["Si", 0.3354, 0.6682, 0.01], ["Si", 0.332, 0.1686, 0.9983], ["Si", 0.4972, 0.4996, 0.9992], ["Si", 0.6651, 0.8255, 1.0], ["Si", 0.5019, 0.9986, 0.9989], ["Si", 0.6705, 0.3325, 0.9973], ["Si", 0.8302, 0.6618, 0.9991], ["Si", 0.832, 0.1609, 0.9993], ["C", 0.1682, 0.6693, 0.0138], ["C", 0.3375, 0.0043, 0.0129], ["C", 0.1643, 0.1683, 0.0119], ["C", 0.3325, 0.4994, 0.0144], ["C", 0.5026, 0.8344, 0.0141], ["C", 0.5014, 0.3337, 0.0114], ["C", 0.6653, 0.662, 0.0134], ["C", 0.8316, 0.9955, 0.0129], ["C", 0.6673, 0.1651, 0.0123], ["C", 0.8343, 0.4992, 0.0127], ["C", 0.9997, 0.8301, 0.0127], ["C", 0.9968, 0.3339, 0.0127], ["Si", 0.1656, 0.667, 0.0539], ["Si", 0.3346, 0.0019, 0.0524], ["Si", 0.1656, 0.1666, 0.052], ["Si", 0.3333, 0.4987, 0.0541], ["Si", 0.5016, 0.8348, 0.0539], ["Si", 0.5012, 0.3334, 0.0517], ["Si", 0.6671, 0.6654, 0.0526], ["Si", 0.8333, 0.999, 0.0524], ["Si", 0.6665, 0.1669, 0.052], ["Si", 0.8327, 0.499, 0.0522], ["Si", 0.9996, 0.833, 0.0523], ["Si", 0.9982, 0.3326, 0.0524], ["C", 0.1667, 0.5, 0.066], ["C", 0.3333, 0.8333, 0.066], ["C", 0.1667, 1.0, 0.066], ["C", 0.3333, 0.3333, 0.066], ["C", 0.5, 0.6667, 0.066], ["C", 0.5, 0.1667, 0.066], ["C", 0.6667, 0.5, 0.066], ["C", 0.8333, 0.8333, 0.066], ["C", 0.6667, 1.0, 0.066], ["C", 0.8333, 0.3333, 0.066], ["C", 0.0, 0.6667, 0.066], ["C", 0.0, 0.1667, 0.066], ["Si", 0.1667, 0.5, 0.1057], ["Si", 0.3333, 0.8333, 0.1057], ["Si", 0.1667, 1.0, 0.1057], ["Si", 0.3333, 0.3333, 0.1057], ["Si", 0.5, 0.6667, 0.1057], ["Si", 0.5, 0.1667, 0.1057], ["Si", 0.6667, 0.5, 0.1057], ["Si", 0.8333, 0.8333, 0.1057], ["Si", 0.6667, 1.0, 0.1057], ["Si", 0.8333, 0.3333, 0.1057], ["Si", 0.0, 0.6667, 0.1057], ["Si", 0.0, 0.1667, 0.1057], ["C", 0.1667, 0.6667, 0.119], ["C", 0.3333, 0.0, 0.119], ["C", 0.1667, 0.1667, 0.119], ["C", 0.3333, 0.5, 0.119], ["C", 0.5, 0.8333, 0.119], ["C", 0.5, 0.3333, 0.119], ["C", 0.6667, 0.6667, 0.119], ["C", 0.8333, 0.0, 0.119], ["C", 0.6667, 0.1667, 0.119], ["C", 0.8333, 0.5, 0.119], ["C", 0.0, 0.8333, 0.119], ["C", 0.0, 0.3333, 0.119], ["Si", 0.1667, 0.6667, 0.1586], ["Si", 0.3333, 0.0, 0.1586], ["Si", 0.1667, 0.1667, 0.1586], ["Si", 0.3333, 0.5, 0.1586], ["Si", 0.5, 0.8333, 0.1586], ["Si", 0.5, 0.3333, 0.1586], ["Si", 0.6667, 0.6667, 0.1586], ["Si", 0.8333, 0.0, 0.1586], ["Si", 0.6667, 0.1667, 0.1586], ["Si", 0.8333, 0.5, 0.1586], ["Si", 0.0, 0.8333, 0.1586], ["Si", 0.0, 0.3333, 0.1586], ["C", 1.0, 0.5, 0.1717], ["C", 0.1667, 0.8333, 0.1717], ["C", 0.0, 0.0, 0.1717], ["C", 0.1667, 0.3333, 0.1717], ["C", 0.3333, 0.6667, 0.1717], ["C", 0.3333, 0.1667, 0.1717], ["C", 0.5, 0.5, 0.1717], ["C", 0.6667, 0.8333, 0.1717], ["C", 0.5, 1.0, 0.1717], ["C", 0.6667, 0.3333, 0.1717], ["C", 0.8333, 0.6667, 0.1717], ["C", 0.8333, 0.1667, 0.1717], ["Si", 1.0, 0.5, 0.2115], ["Si", 0.1667, 0.8333, 0.2115], ["Si", 0.0, 0.0, 0.2115], ["Si", 0.1667, 0.3333, 0.2115], ["Si", 0.3333, 0.6667, 0.2115], ["Si", 0.3333, 0.1667, 0.2115], ["Si", 0.5, 0.5, 0.2115], ["Si", 0.6667, 0.8333, 0.2115], ["Si", 0.5, 1.0, 0.2115], ["Si", 0.6667, 0.3333, 0.2115], ["Si", 0.8333, 0.6667, 0.2115], ["Si", 0.8333, 0.1667, 0.2115], ["C", 0.1667, 0.6667, 0.2247], ["C", 0.3333, 0.0, 0.2247], ["C", 0.1667, 0.1667, 0.2247], ["C", 0.3333, 0.5, 0.2247], ["C", 0.5, 0.8333, 0.2247], ["C", 0.5, 0.3333, 0.2247], ["C", 0.6667, 0.6667, 0.2247], ["C", 0.8333, 0.0, 0.2247], ["C", 0.6667, 0.1667, 0.2247], ["C", 0.8333, 0.5, 0.2247], ["C", 0.0, 0.8333, 0.2247], ["C", 0.0, 0.3333, 0.2247], ["H", 0.1667, 0.6667, 0.2472], ["H", 0.3333, 0.0, 0.2472], ["H", 0.1667, 0.1667, 0.2472], ["H", 0.3333, 0.5, 0.2472], ["H", 0.5, 0.8333, 0.2472], ["H", 0.5, 0.3333, 0.2472], ["H", 0.6667, 0.6667, 0.2472], ["H", 0.8333, 0.0, 0.2472], ["H", 0.6667, 0.1667, 0.2472], ["H", 0.8333, 0.5, 0.2472], ["H", 0.0, 0.8333, 0.2472], ["H", 0.0, 0.3333, 0.2472], ["O", 0.0268, 0.5313, 0.9654], ["O", 0.2467, 0.0488, 0.783], ["Pr", 0.3829, 0.294, 0.8684], ["Al", 0.6609, 0.1739, 0.6243], ["O", 0.2897, 0.8987, 0.8443], ["O", 0.8084, 0.8082, 0.9152], ["Pr", 0.9168, 0.1123, 0.734], ["Pr", 0.5134, 0.5412, 0.7465], ["Pr", 0.9596, 0.9458, 0.8759], ["Al", 0.9861, 0.8153, 0.6262], ["Al", 0.6185, 0.2353, 0.8891], ["O", 0.5489, 0.0081, 0.7981], ["Pr", 0.3525, 0.5534, 0.8131], ["O", 0.0022, 0.938, 0.7342], ["O", 0.4436, 0.0777, 0.7087], ["O", 0.6447, 0.8032, 0.9668], ["O", 0.6885, 0.3343, 0.9633], ["O", 0.5625, 0.5377, 0.8747], ["O", 0.188, 0.8442, 0.9666], ["O", 0.5026, 0.6984, 0.9123], ["O", 0.757, 0.564, 0.7487], ["Pr", 0.7009, 0.9493, 0.9294], ["O", 0.2926, 0.7231, 0.7928], ["O", 0.3944, 0.3382, 0.8199], ["Al", 0.3266, 0.9992, 0.6216], ["Al", 0.4656, 0.8448, 0.7786], ["Al", 0.8269, 0.5666, 0.7819], ["O", 0.9923, 0.9809, 0.965], ["O", 0.1196, 0.3748, 0.8221], ["O", 0.0827, 0.4309, 0.6596], ["O", 0.4985, 0.6077, 0.6587], ["O", 0.1638, 0.8415, 0.6092], ["O", 0.4704, 0.5015, 0.9657], ["Pr", 0.2529, 0.0947, 0.7341], ["Pr", 0.6288, 0.5707, 0.9306], ["Al", 0.4977, 0.6606, 0.6242], ["O", 0.5037, 0.5096, 0.6091], ["O", 0.3452, 0.6664, 0.6108], ["O", 0.5608, 0.7438, 0.7838], ["Pr", 0.4938, 0.2081, 0.798], ["Pr", 0.1416, 0.1745, 0.8095], ["Al", 0.0209, 0.3676, 0.6262], ["O", 0.0073, 0.6058, 0.779], ["O", 0.6469, 0.8163, 0.6105], ["O", 0.733, 0.3918, 0.7973], ["O", 0.9195, 0.1369, 0.908], ["O", 0.4885, 0.2961, 0.7516], ["O", 0.4177, 0.8431, 0.7437], ["Pr", 0.1177, 0.1752, 0.9372], ["Pr", 0.378, 0.0336, 0.9324], ["O", 0.5003, 0.0176, 0.609], ["O", 0.1438, 0.3264, 0.6103], ["Pr", 0.9075, 0.318, 0.7982], ["O", 0.3583, 0.5499, 0.7089], ["O", 0.7977, 0.3714, 0.8923], ["O", 0.8383, 0.1507, 0.9649], ["O", 0.9984, 0.972, 0.6113], ["Pr", 0.888, 0.7213, 0.7099], ["Pr", 0.1801, 0.7054, 0.6683], ["O", 0.5816, 0.0607, 0.899], ["Pr", 0.9849, 0.3007, 0.8671], ["O", 0.138, 0.195, 0.8627], ["O", 0.156, 0.0142, 0.9108], ["O", 0.4572, 0.8285, 0.6861], ["Pr", 0.7045, 0.3187, 0.7268], ["Pr", 0.7893, 0.5304, 0.8509], ["Al", 0.5437, 0.6936, 0.8759], ["O", 0.9296, 0.3429, 0.7471], ["O", 0.6172, 0.1976, 0.6576], ["O", 0.6921, 0.8439, 0.8585], ["Pr", 0.1308, 0.8229, 0.8063], ["Pr", 0.5463, 0.9755, 0.8486], ["O", 0.8339, 0.1975, 0.6123], ["O", 0.29, 0.4616, 0.7683], ["O", 0.5069, 0.9805, 0.965], ["O", 0.1227, 0.4676, 0.9073], ["Pr", 0.1712, 0.5831, 0.748], ["O", 0.3372, 0.1561, 0.6092], ["O", 0.3191, 0.1651, 0.9643], ["O", 0.9259, 0.1037, 0.7825], ["O", 0.5633, 0.2289, 0.8533], ["O", 0.8074, 0.1322, 0.8363], ["O", 0.1691, 0.3699, 0.9661], ["O", 0.6572, 0.7229, 0.7105], ["O", 0.1526, 0.2229, 0.7134], ["Pr", 0.2802, 0.6146, 0.9399], ["O", 0.691, 0.0799, 0.7211], ["O", 0.6666, 0.3277, 0.6087], ["O", 0.0009, 0.5003, 0.6092], ["O", 0.1008, 0.6858, 0.7108], ["Al", 0.4462, 0.1299, 0.6739], ["O", 0.8199, 0.6508, 0.9648], ["Pr", 0.0112, 0.7848, 0.9327], ["Pr", 0.6358, 0.4532, 0.6495], ["Al", 0.5072, 0.6961, 0.6911], ["O", 0.402, 0.696, 0.8566], ["O", 0.2399, 0.781, 0.9164], ["Pr", 0.8829, 0.3437, 0.9362], ["O", 0.8381, 0.6665, 0.6096], ["O", 0.9833, 0.5061, 0.8435], ["O", 0.9932, 0.7669, 0.6604], ["O", 0.4998, 0.2731, 0.9083], ["O", 0.9642, 0.7196, 0.8792], ["O", 0.3162, 0.9729, 0.6568], ["O", 0.7441, 0.4753, 0.6908], ["Al", 0.5088, 0.9521, 0.7148], ["Pr", 0.7807, 0.8901, 0.8094], ["O", 0.821, 0.678, 0.8085], ["Pr", 0.2535, 0.365, 0.6764], ["Pr", 0.1746, 0.6919, 0.872], ["O", 0.0071, 0.9455, 0.8272], ["O", 0.4187, 0.279, 0.6716]]}, "definitions": "The barrier for holes is the channel's valence edge less the insulator's, and that for electrons is the insulator's conduction edge less the channel's. By our own rule, the glass's valence edge passes over one filled level for every 20 anions, which in oxides usually puts it 0.2 to 0.7 eV under the highest, and with nitrogen can put it further. Its conduction edge passes over up to as many empty levels that are spread over fewer than ten atoms.", "run_times": ["r²SCAN and HSE06 on the channel's crystal in our DFT code (8 atoms): 8 s on 16 vCPUs (Intel Xeon).", "melt, quench and vibrations of the glass with PET-MAD, 6 runs (100 atoms): 1,704 to 2,248 s each on 4 vCPUs (AMD EPYC).", "r²SCAN relaxation of the glass in our DFT code, 6 runs (100 atoms): 174 to 504 s each on 16 vCPUs (AMD EPYC).", "levels of the glass in our DFT code, once with HSE06 and twice with dielectric-dependent PBE0, 6 runs (100 atoms): 369 to 970 s each on 16 vCPUs (AMD EPYC, Intel Xeon).", "melt and quench of the insulator on the channel with PET-MAD, 10 runs (280 atoms): 522 to 3,411 s each on 16 vCPUs (AMD EPYC, Intel Xeon).", "r²SCAN relaxation of the stack in our DFT code, 10 runs (376 atoms): 216 to 668 s each on 16 vCPUs (AMD EPYC, Intel Xeon)."]}